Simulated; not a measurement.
{"formula": "Cu2MgGeTe4", "space_group": "I-42m", "property": "point defect", "of": {"defect": "N on Te's site"}, "method": {"name": "r²SCAN+rVV10 supercell at one k-point, searched from several starting structures in PBEsol, corrected for its size, and set against HSE06's band edges", "program": "VASP 6.6.1, with our DFT code for the band edges and the permittivity, and pydefect 0.10.1 for the correction", "known_error": "Twenty-four acceptors' levels were 0.26 eV from measured ones on average, and mostly too deep; formation energies were 0.5 eV off for Schottky and Frenkel pairs, nearly all in halides, and a like calculation of neutral oxygen vacancies was 0.8 eV off."}, "notes": ["Charges from +1 to −1 were calculated, in a supercell of 48 atoms whose images lie 11.4 Å apart. There, at one mean-value k-point, away from Γ, VASP relaxed eight defect structures with PBEsol, and then, with r²SCAN+rVV10, the best at each charge that the defect held. A relaxation stops, often at its first step in the second functional, once it is predicted to gain under 4 meV more in the first or 8 meV in the second, and that gain is counted. One that runs out of steps may have up to 50 meV left. The size correction (after Kumagai and Oba) uses a static permittivity of 11.1 to 12.3 by axis, from our DFT code's perturbation theory with r²SCAN. That functional gives this crystal a direct gap of only 0.43 eV, so the permittivity is a rough one, from a coarse k-mesh that avoids the points of high symmetry.", "N₂ is taken as no richer than at 1000 K and 1 bar, and all else is at 0 K.", "Only the nearest neighbours are listed, so longer bonds may be left out.", "The remaining notes are on the crystal's structure and ground state.", "The ground state's two gaps alone don't show whether spin–orbit coupling has inverted the bands.", "r²SCAN+rVV10 puts Cu's and Ag's filled d levels too high, so such a compound's gap is typically 0.6 to 1.1 eV too narrow, and can close.", "With spin–orbit coupling a gap in r²SCAN+rVV10 is usually too narrow, unless the bands are inverted, so it needn't be nearer the real one than the gap without."], "caution": "Some of these results are doubtful; see the notes after them.", "structure": {"cell": {"a": 6.142, "c": 11.887}, "sites": [["Cu", "4d", 0, 0.5, 0.25], ["Mg", "2a", 0, 0, 0], ["Ge", "2b", 0, 0, 0.5], ["Te", "8i", 0.2379, 0.2379, 0.3636]], "relaxed_in": "r²SCAN+rVV10", "starting_structure": "a calculated one from the Alexandria database"}, "values": {"host_band_gap_eV": 0.88, "stable_charges": [0, -1], "transition_levels": [{"charges": "0/-1", "above_valence_band_eV": 0.05, "below_conduction_band_eV": 0.83, "kind": "shallow acceptor"}], "formation_energy_with_fermi_level_at_valence_band_top_eV": {"0": 2.81, "-1": 2.86}, "formation_energy_with_fermi_level_in_mid_gap_eV": 2.42, "growth_for_these_energies": {"favours_the_defect": "most", "chemical_potentials_from_elements_at_0_K_eV": {"N": -1.03, "Te": -0.14}, "in_equilibrium_with": ["the phases into which the crystal would decompose, in its place", "elemental Ge", "N₂ gas at 1000 K and 1 bar", "solid GeTe from Alexandria"]}}, "ground_state": {"method": "r²SCAN+rVV10", "program": "our DFT code", "energy_above_hull_meV_per_atom": 31, "magnetic_order": "none"}, "notes_on_the_results": {"notes": ["Aligned by the mean electrostatic potential, HSE06's valence-band top lies 0.41 eV below r²SCAN+rVV10's, and its conduction-band bottom 0.10 eV above r²SCAN+rVV10's, whose gap is 0.37 eV with the supercell's settings. These values leave out spin–orbit coupling, which narrows the ground state's gap by 0.15 eV. Unless it is said below, a deep level stays put while those edges move, so its depth changes by that edge's shift.", "The level (0/−1) is shallow: no deeper state of its hole was found by a search that began in PBEsol, and a hydrogen-like model with a calculated band mass of 0.45 free-electron masses binds it by roughly 0.046 eV.", "At a charge of −1, it has 1 Ge at 1.87 Å, 2 Cu at 1.97 Å and 1 Mg at 2.06 Å, where Te had 2 Cu at 2.56 Å, 1 Ge at 2.63 Å and 1 Mg at 2.79 Å, and lies 0.3 Å off the site, and 2 Cu atoms have moved 0.8 Å towards the defect's site.", "These energies put the crystal 31 meV per atom above its competing phases of other formulas, so it is taken as level with them, which narrows the chemical potentials' range or fixes them."]}, "run_times": {"this_property": ["Our DFT code, r²SCAN single point, 2 runs (8 atoms): 12 s (75 k-points) and 17 s (200 k-points) on 4 vCPUs (Intel Xeon 6975P-C).", "Our DFT code, r²SCAN single point with band energies, 3 runs (8 atoms): from 18 s (75 k-points, bands at 4 k-points) to 72 s (5×5×5 k-mesh, bands at 70 k-points) on 4 vCPUs, summing to 1.9 min.", "Our DFT code, HSE06 single point with band energies (8 atoms, 75 k-points, bands at 2 k-points): 58 s on 16 vCPUs (AMD EPYC).", "Our DFT code, HSE06 single point (8 atoms, 75 k-points): 30 s on 16 vCPUs (AMD EPYC).", "Our DFT code, r²SCAN DFPT permittivity and Born charges with their ground state (8 atoms, 32 k-points): 7.1 min on 4 vCPUs (Intel Xeon 6975P-C).", "Our DFT code, r²SCAN DFPT Γ-point phonons with their ground state (8 atoms, 32 k-points): 16 min on 4 vCPUs (AMD EPYC 9R45).", "pydefect, finite-size charge corrections, 7 runs: 2 s each on 4 vCPUs (AMD EPYC), summing to 14 s.", "Its runs, timed or not, include those on the perfect crystal, and any on an element, but not those behind its hull of competing phases."]}}